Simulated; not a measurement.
{"formula": "NiTeF2", "space_group": "R-3m", "property": "phonon spectrum", "method": {"name": "harmonic phonons by finite displacements in r²SCAN+U+rVV10", "program": "Our DFT code for the forces and phonopy 4.13 for the interpolation, with our own scripts for the force constants and sums", "known_error": "In our tests of r²SCAN, 11 of 136 crystals with a measured structure had an imaginary mode, and in 7 crystals whose lowest mode was at 20i to 73i cm⁻¹, VASP's lay within 9 cm⁻¹ of it."}, "notes": ["The force constants are from frozen waves at 8 distinct wavevectors, on a superlattice that is at least 12 Å across.", "The electrons are smeared by 0.15 eV, which weakens any anomaly that comes from the Fermi surface.", "The zone's boundary is listed only where a wave doubles the cell.", "The k-points can move a metal's low modes far: in our tests a denser mesh raised one by half in one metal, and made a large imaginary one real in another.", "The dispersion's lines are in the reciprocal axes of the conventional cell, and run from Γ up to the wave that doubles the primitive cell. A point with * is interpolated, which is least sure for the lowest branches, and can make a real mode imaginary.", "A negative frequency is an imaginary one.", "Wavevectors q are in the reciprocal axes of the conventional cell.", "The values leave out spin–orbit coupling.", "The remaining notes are on the crystal's structure and ground state.", "r²SCAN+U+rVV10 can choose the wrong magnetic order, or give one to a crystal that really has none."], "caution": "Some of these results are doubtful; see the notes after them.", "values": {"has_imaginary_modes": true, "most_imaginary_frequency_cm-1": -72, "most_imaginary_at": "q = (0, 1/4, 1/2)", "highest_frequency_cm-1": 456, "optical_frequencies_at_gamma_cm-1": [-21, -21, 53, 311, 311, 353, 353, 389, 409], "frequencies_at_zone_boundary_cm-1": {"q = (1/2, 0, 1/2)": [-48, -48, 106, 128, 173, 262, 264, 286, 355, 375, 413, 423], "q = (0, 1/2, 1)": [-48, -48, 106, 128, 173, 262, 264, 286, 355, 375, 413, 423], "q = (0, 0, 3/2)": [-16, -16, -14, -14, 35, 40, 311, 311, 353, 353, 389, 410]}, "dispersion_cm-1": {"(ζ, 0, 0)": {"ζ = 0": [-21, -21, 0, 0, 0, 53, 311, 311, 353, 353, 389, 409], "ζ = 1/4*": [-72, -6, 70, 91, 107, 171, 298, 333, 359, 362, 390, 450], "ζ = 3/8*": [-63, -37, 105, 107, 154, 229, 278, 315, 348, 370, 400, 449], "ζ = 3/4": [-72, 16, 67, 91, 107, 171, 298, 333, 359, 362, 390, 450], "ζ = 9/8*": [-50, 26, 47, 49, 54, 91, 308, 317, 357, 383, 394, 402], "ζ = 3/2": [-48, -48, 106, 128, 173, 262, 264, 286, 355, 375, 413, 423]}, "(ζ, ζ, 0)": {"ζ = 0": [-21, -21, 0, 0, 0, 53, 311, 311, 353, 353, 389, 409], "ζ = 1/8*": [-64, 8, 62, 79, 96, 151, 314, 315, 352, 386, 386, 436], "ζ = 1/6*": [-60, -20, 78, 89, 134, 189, 311, 317, 337, 387, 389, 448], "ζ = 1/4": [-49, 37, 88, 117, 202, 234, 280, 313, 321, 393, 397, 428], "ζ = 1/3*": [-58, 74, 74, 131, 236, 236, 286, 286, 313, 397, 397, 419], "ζ = 1/2": [-48, -48, 106, 128, 173, 262, 264, 286, 355, 375, 413, 423]}, "(0, 0, ζ)": {"ζ = 0": [-21, -21, 0, 0, 0, 53, 311, 311, 353, 353, 389, 409], "ζ = 3/8*": [-21, -21, -4, -4, 10, 52, 311, 311, 353, 353, 389, 409], "ζ = 3/4*": [-19, -19, -8, -8, 20, 49, 311, 311, 353, 353, 389, 409], "ζ = 9/8*": [-18, -18, -11, -11, 29, 44, 311, 311, 353, 353, 389, 410], "ζ = 3/2": [-16, -16, -14, -14, 35, 40, 311, 311, 353, 353, 389, 410]}}, "density_of_states": {"bin_width_cm-1": 25, "percent_of_modes": [2, 2, 4, 8, 6, 3, 2, 3, 2, 3, 3, 6, 8, 6, 5, 12, 5, 4, 1], "percent_imaginary": 12.8}, "mean_frequency_cm-1": null, "zero_point_energy_meV_per_atom": null, "vibrational_entropy_J_per_K_mol_atoms": null, "isochoric_heat_capacity_J_per_K_mol_atoms": null}, "structure": {"cell": {"a": 3.098, "c": 26.896}, "sites": [["Ni", "3a", 0, 0, 0], ["Te", "3b", 0, 0, 0.5], ["F", "6c", 0, 0, 0.3687]], "relaxed_in": "r²SCAN+U+rVV10 (U = 2.4 eV on Ni)", "starting_structure": "a calculated one from the Alexandria database"}, "ground_state": {"method": "r²SCAN+U+rVV10", "program": "our DFT code", "energy_above_hull_meV_per_atom": 240, "magnetic_order": "ferromagnetic", "kind_of_order_is_decided_in_this_method": false}, "notes_on_the_results": {"notes": ["The imaginary modes weren't calculated again with more k-points, although too few can make one where the bands are steep.", "There are imaginary modes at 8 of the 8 wavevectors that were calculated. The lowest calculated mode is 72i cm⁻¹ at q = (0, 1/4, 1/2). It has 100% of its kinetic energy on Te, and moves the atoms mostly perpendicular to c. Te moves furthest. So the crystal, as calculated, would distort at 0 K, unless zero-point motion prevents it. Heat can make such a structure stable, which harmonic phonons can't show.", "The sums over the modes don't count as values, since they need every mode to be real. With every imaginary mode, which is 12.8% of all, taken as a real one of the same size, the sums over the zone give a mean frequency of 231 cm⁻¹, a zero-point energy of 43.0 meV per atom, and at 298 K an entropy of 31.6 and a heat capacity of 21.9 J/(K·mol of atoms).", "It's calculated as a metal, without LO–TO splitting, so if the real crystal has a gap, the top of each band of modes may be too low.", "The forces are those of its calculated ferromagnetic order at 0 K.", "r²SCAN can invent an imaginary mode in a magnetic metal: in our test it gave a stable ferromagnet (hcp Co) a large one, in two programs. But 13% of the modes in its spectrum are imaginary, against 1% in that test.", "The remaining notes are on the crystal's structure and ground state.", "The magnetic order is undecided, since the lowest states are too close to rank with confidence.", "The crystal comes out as a metal with its U, which suits insulators: a U favours moments, and an order of charges or orbitals that would open a gap can be missed."]}, "run_times": {"this_property": ["Our DFT code, r²SCAN+U+rVV10 single point, 34 runs (spin-polarised): from 26 s (4 atoms, 3,136 k-points) to 9.6 min (16 atoms, 784 k-points) on 16 vCPUs (Intel Xeon), summing to 2.6 h.", "phonopy, phonon spectrum and thermal properties from given force constants (4 atoms): 2 s on 4 vCPUs (AMD EPYC).", "phonopy, phonon density of states from given force constants (4 atoms): 1 s on 4 vCPUs (AMD EPYC).", "phonopy, phonon dispersion from given force constants (4 atoms): 1 s on 4 vCPUs (AMD EPYC).", "Together these used 42 vCPU-hours."]}}